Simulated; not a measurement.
{"formula": "LiSmGe", "space_group": "P-62m", "property": "Raman spectrum", "method": {"name": "harmonic modes at Γ, from force constants by perturbation theory in r²SCAN", "program": "Our DFT code, with our own scripts for the modes and their symmetries", "known_error": "In our tests on 8 metals, half of 23 measured Raman lines were met within 2.1%, but three were 13 to 15% off."}, "notes": ["Only a few kinds of bond are examined in naming a mode's motion, so it may also stretch others.", "The lines' areas aren't calculated.", "The k-points can move a metal's low modes far: in our tests a denser mesh raised one by half in one metal, and made a large imaginary one real in another.", "Our tests of these vibrations against measurement had no crystal with a partly filled 4f shell in the core.", "The remaining notes are on the crystal's structure and ground state.", "Sm is calculated as trivalent, with its 4f electrons held in the core, so their moment and levels are left out. Its PAW file is pslibrary's, regenerated with an added f projector that was set by agreement with VASP."], "caution": "Some of these results are doubtful; see the notes after them.", "structure": {"cell": {"a": 7.214, "c": 4.303}, "sites": [["Li", "3f", 0.2325, 0, 0], ["Sm", "3g", 0.5806, 0, 0.5], ["Ge", "1b", 0, 0, 0.5], ["Ge", "2c", "1/3", "2/3", 0]], "relaxed_in": "r²SCAN", "starting_structure": "a calculated one from the Materials Project"}, "values": {"lines_allowed_by_symmetry": 10, "strongest_line_cm-1": null, "strongest_line_percent_of_area": null, "strongest_line_efficiency_1e-9_per_cm_per_sr": null, "total_efficiency_1e-9_per_cm_per_sr": null, "lines": [{"frequency_cm-1": 81, "symmetry": "A1′", "kinetic_energy_and_motion": "Sm 99%"}, {"frequency_cm-1": 89, "symmetry": "E″", "kinetic_energy_and_motion": "Sm 100%"}, {"frequency_cm-1": 100, "symmetry": "E′", "kinetic_energy_and_motion": "Sm 72%, Ge 26%"}, {"frequency_cm-1": 133, "symmetry": "E′", "kinetic_energy_and_motion": "Ge 67%, Sm 32%"}, {"frequency_cm-1": 144, "symmetry": "E′", "kinetic_energy_and_motion": "Ge 72%, Sm 28%"}, {"frequency_cm-1": 156, "symmetry": "E′", "kinetic_energy_and_motion": "Ge 99%"}, {"frequency_cm-1": 300, "symmetry": "E′", "kinetic_energy_and_motion": "Li 95%; stretches Li–Ge"}, {"frequency_cm-1": 342, "symmetry": "E′", "kinetic_energy_and_motion": "Li 100%; stretches Li–Ge"}, {"frequency_cm-1": 353, "symmetry": "E″", "kinetic_energy_and_motion": "Li 100%; stretches Li–Ge"}, {"frequency_cm-1": 361, "symmetry": "A1′", "kinetic_energy_and_motion": "Li 99%; stretches Li–Ge"}], "optical_modes_by_where_symmetry_allows_them": {"Raman": "2A1′ + 2E″", "infrared": "3A2″", "Raman and infrared": "6E′", "neither Raman nor infrared": "A1″ + 2A2′"}}, "ground_state": {"method": "r²SCAN", "program": "our DFT code", "energy_above_hull_meV_per_atom": 0, "magnetic_order_without_4f_moments": "none"}, "notes_on_the_results": {"notes": ["In r²SCAN the crystal has no gap, so any laser would be in resonance.", "A separate calculation of its harmonic spectrum, by frozen waves, found no imaginary mode at its own wavevectors.", "The remaining notes are on the crystal's structure and ground state.", "The ground state's bands, in r²SCAN, touch or overlap only slightly, and that functional can close a real gap."]}, "run_times": {"this_property": ["Our DFT code, r²SCAN DFPT Γ-point phonons with their ground state (9 atoms, 588 k-points): 4.4 min on 16 vCPUs (AMD EPYC)."]}}